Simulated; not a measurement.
{"formula": "Li2NiMn2O6", "space_group": "Cmce", "property": "orbital make-up of the electronic states", "method": {"name": "r²SCAN+U (U = 2.4 eV on Ni and 1.7 eV on Mn), with Löwdin's projections of the states", "program": "our DFT code", "known_error": "In our tests on eleven compounds of Cr to Ni, VASP's U, which acts on other orbitals than our DFT code's, gave the d states 1 to 9 points more of the valence edge, in one made the lowest empty state another band's, and moved the d states' centre up by up to 0.4 eV and the anion's p down by up to 0.6 in the five where those were compared, while another choice of orbitals often changes a share by 10 to 60% of itself."}, "notes": ["Our DFT code projects the states on free atoms' orbitals, made orthogonal by Löwdin's method, and our own script averages over energy, so counts and shares are approximate.", "A shell's centre is the mean energy of the middle 80% of its filled states, over all its element's atoms, and its marks are the means around their 10% and 90% points. Its count includes its share of the bonds, so a formally empty shell has one too.", "What a shell has below the lowest energy that is counted, as in the 2s bands of N, O and F, is left out, so its count can be short.", "Energies are from the valence-band top, and states are counted down to −12 eV. A shell may have gaps between its marks, so its centre is a mean and needn't be a level. Weight in a distant band can pull a mark far out, and the centre too.", "The U lowers the filled states of the shell that it acts on and raises the empty ones, so these figures depend on its size.", "The shares of the highest filled and the lowest empty state are means over any states that are degenerate with them. Those within 0.3 eV can differ, since a flatter band nearby can outweigh that state.", "The rest of the states lies in shells that aren't named, such as most elements' outer s, or in no orbital, as between the atoms. Most metals' empty p shells aren't projected on, so their neighbours' counts and shares take in part of that weight.", "The remaining notes are on the crystal's structure and ground state.", "In our tests on oxides, the gap in r²SCAN with a U missed measured ones by 0.5 eV on average, and was about as often too wide as too narrow.", "r²SCAN+U can choose the wrong magnetic order, or give one to a crystal that really has none."], "caution": "The crystal's structure or ground state is in some doubt; see the notes after the results.", "values": {"filled_shells": {"Ni 3d": {"electrons_per_atom": 8.2, "centre_eV": -2.44, "lower_mark_eV": -5.2, "upper_mark_eV": -0.6}, "Mn 3d": {"electrons_per_atom": 4.8, "centre_eV": -4.15, "lower_mark_eV": -6.2, "upper_mark_eV": -1.6}, "O 2p": {"electrons_per_atom": 5.0, "centre_eV": -3.14, "lower_mark_eV": -5.5, "upper_mark_eV": -0.9}}, "shares_within_0.3_eV_of_the_valence_band_top_percent": {"O 2p": 65, "Ni 3d": 27, "Mn 3d": 6, "the rest": 2}, "shares_within_0.3_eV_of_the_conduction_band_bottom_percent": {"Mn 3d": 53, "O 2p": 39, "Ni 3d": 1, "the rest": 7}, "shares_of_the_highest_filled_state_percent": {"O 2p": 67, "Ni 3d": 27, "Mn 3d": 4, "the rest": 1}, "shares_of_the_lowest_empty_state_percent": {"Mn 3d": 53, "O 2p": 37, "Ni 3d": 1, "the rest": 9}}, "structure": {"cell": {"a": 8.635, "b": 4.976, "c": 10.087}, "sites": [["Li", "8e", 0.25, 0.0802, 0.25], ["Ni", "4a", 0, 0, 0], ["Mn", "8d", 0.3372, 0, 0], ["O", "8f", 0, 0.1483, 0.5992], ["O", "16g", 0.1812, 0.1778, 0.8951]], "relaxed_in": "r²SCAN+U (U = 2.4 eV on Ni and 1.7 eV on Mn)", "starting_structure": "a measured one from the Crystallography Open Database"}, "ground_state": {"method": "r²SCAN+U", "program": "our DFT code", "energy_above_hull_meV_per_atom": 85, "magnetic_order": "antiferromagnetic", "kind_of_order_is_decided_in_this_method": false}, "notes_on_the_results": {"notes": ["The remaining notes are on the crystal's structure and ground state.", "The magnetic order is undecided, since the lowest states are too close to rank with confidence.", "The gap depends on the order: in r²SCAN+U and on the same k-points, another state, with a net moment of 4.0 μB per formula unit, has a gap that is 0.07 eV narrower."]}, "run_times": {"this_property": ["Our DFT code, r²SCAN+U single point with density of states (22 atoms, 108 k-points, 1,014-point k-mesh for the density of states, spin-polarised): 88 s on 16 vCPUs (AMD EPYC)."]}}